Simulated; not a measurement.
{"formula": "CsSr(N3)3", "space_group": "C2/c", "property": "spin–orbit splittings at the band edges", "method": {"name": "r²SCAN with spin–orbit coupling", "program": "dft", "known_error": "In our tests on 11 semiconductors with no atom heavier than tellurium, r²SCAN's split-off energies were typically 5% under the measured ones (in Carrier and Wei, arXiv:cond-mat/0403409), while its gaps are usually too narrow, and its spin splittings have had only one test against measurement (Sakano et al., arXiv:1205.3005)."}, "notes": ["The bands, and so the gap, were made self-consistent with spin–orbit coupling, with no atom moved.", "The crystal has an inversion, which with time reversal keeps every level twofold, so no band's spins are split.", "Coordinates of k are in the reciprocal axes of the conventional cell.", "The remaining notes are on the crystal's structure and ground state.", "r²SCAN makes azides too stable beside N₂. So an azide can seem stable though the real one would release energy by giving off N₂.", "The gap in r²SCAN is typically 20 to 30% too narrow, by our tests."], "values": {"r²SCAN_gap_without_the_coupling_eV": 4.24, "r²SCAN_gap_with_the_coupling_eV": 4.24, "valence_top_at": "zone-boundary point k = (0, 1, 0)", "conduction_bottom_at": "Γ", "valence_spin_splitting_meV": 0, "valence_spin_splitting_coefficient_α_eV_Å": 0, "conduction_spin_splitting_meV": 0, "conduction_spin_splitting_coefficient_α_eV_Å": 0}, "structure": {"cell": {"a": 9.162, "b": 10.19, "c": 9.04, "beta": 120.03}, "sites": [["Cs", "4e", 0, 0.2971, 0.25], ["Sr", "4e", 0, 0.7393, 0.25], ["N", "4a", 0, 0, 0], ["N", "8f", 0.0603, 0.1039, 0.5486], ["N", "8f", 0.1742, 0.4149, 0.6516], ["N", "8f", 0.1964, 0.4854, 0.102], ["N", "8f", 0.2181, 0.3842, 0.053]], "relaxed_in": "r²SCAN", "starting_structure": "a measured one from the Crystallography Open Database"}, "ground_state": {"method": "r²SCAN", "program": "dft", "energy_above_hull_meV_per_atom": 36, "magnetic_order": "none"}, "notes_on_the_results": {"notes": ["Without the coupling, neither edge is a threefold level that lies clear of the other bands, so no split-off energy is given."]}, "run_times": {"this_property": ["r²SCAN+SOC single point with band energies (22 atoms, 32 k-points, with a search for the band edges over many further k-points): 27 s on 16 vCPUs (AMD EPYC)."]}}